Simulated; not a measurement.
{"formula": "Sr6ScAl(BO3)6", "space_group": "R-3", "property": "lattice thermal conductivity", "of": {"temperature_K": 600}, "method": {"name": "the phonons' Boltzmann equation with three-phonon, four-phonon and isotope scattering, and wave-like tunnelling between branches, on forces from r²SCAN", "program": "The DFT code, phono3py 4.13 and FourPhonon 1.3, with our own scripts for the force constants", "known_error": "In our test of r²SCAN near 300 K on 7 crystals with such strongly damped phonons, it was typically a factor of 1.4 from the measured value, and mostly too low."}, "notes": ["The crystal is taken as perfectly ordered, and any mixing of its elements on one kind of site, as in a solid solution, would usually lower the conductivity, and greatly if their masses differ widely.", "The conductivity is a mean over directions, for the perfect lattice as it is at 0 K, whether or not that survives to this temperature.", "The force constants were fitted to the forces in 48 randomly displaced supercells, with Born charges found by perturbation theory with r²SCAN.", "The strongest bonds set the cubic forces' share, which says little of a loosely held atom.", "The carriers' medians are weighted by the heat that each mode carries, and that of the free path needn't be the product of the other two. These medians follow whichever modes still carry the heat, so more scattering can raise them.", "Branches are counted from the lowest at each wavevector.", "The phonons' mesh has 135 wavevectors, and a listed mode's share of the heat is that of all its equivalent wavevectors together. The modes nearest Γ also stand for the longer waves that the mesh misses, so their shares, and those of the lowest frequencies, depend on the mesh.", "Tunnelling between branches is in the conductivity, and is left out of the shares of the heat and of the medians.", "The grains' walls are taken to scatter every phonon. The values by axis within one grain have the bulk crystal's tunnelling.", "An element's sites are numbered in the order in which the structure lists them.", "Wavevectors q are in the reciprocal axes of the conventional cell.", "The remaining notes are on the crystal's structure and ground state.", "The gap in r²SCAN is typically 20 to 30% too narrow, by our tests."], "caution": "Some of these results are doubtful; see the notes after them.", "values": {"conductivity_W_per_m_K": 1.7, "conductivity_by_axis_W_per_m_K": {"a": 1.5, "b": 1.5, "c": 2.1}, "isotopically_pure_conductivity_W_per_m_K": 1.7, "conductivity_in_100_nm_grains_W_per_m_K": 1.5, "conductivity_by_axis_within_one_100_nm_grain_W_per_m_K": {"a": 1.4, "b": 1.4, "c": 1.9}, "frequency_below_which_heat_is_carried_in_100_nm_grains_cm-1": {"50%": 63, "90%": 213}, "percent_of_heat_by_the_lowest_three_branches_in_100_nm_grains": 78, "lattice_thermal_diffusivity_mm2_per_s": 0.57, "isochoric_heat_capacity_MJ_per_m3_K": 3.03, "heat_carriers": {"median_free_path_nm": 12, "median_speed_km_per_s": 3.3, "median_lifetime_ps": 3.4, "percent_of_heat_capacity_that_carries_half_the_heat": 0.43}, "frequency_below_which_heat_is_carried_cm-1": {"50%": 61, "90%": 178}, "percent_of_heat_by_frequency_cm-1": {"0 to 50": 36, "50 to 100": 46, "100 to 150": 5, "150 to 200": 4, "200 to 250": 2, "250 to 300": 2, "over 300": 5}, "percent_of_heat_by_branch": {"1": 28, "2": 29, "3": 24, "4": 1, "5": 1, "6": 0, "7 to 96": 17}, "modes_that_carry_the_most_heat": [{"branch": 3, "at": "q = (1/3, 0, 0)", "equivalent_wavevectors": 6, "frequency_cm-1": 63, "speed_km_per_s": 5.4, "lifetime_ps": 3.5, "percent_of_heat": 8.7}, {"branch": 3, "at": "q = (0, 0, 1/5)", "equivalent_wavevectors": 2, "frequency_cm-1": 53, "speed_km_per_s": 6.7, "lifetime_ps": 8.3, "percent_of_heat": 7.1}, {"branch": 2, "at": "q = (0, 1/3, 1/5)", "equivalent_wavevectors": 6, "frequency_cm-1": 48, "speed_km_per_s": 3.3, "lifetime_ps": 8.2, "percent_of_heat": 6.2}, {"branch": 2, "at": "q = (1/3, 0, 0)", "equivalent_wavevectors": 6, "frequency_cm-1": 41, "speed_km_per_s": 3.7, "lifetime_ps": 5.2, "percent_of_heat": 6.1}, {"branch": 1, "at": "q = (1/3, 0, 0)", "equivalent_wavevectors": 6, "frequency_cm-1": 33, "speed_km_per_s": 3.1, "lifetime_ps": 7.2, "percent_of_heat": 6.0}, {"branch": 1, "at": "q = (0, 1/3, 1/5)", "equivalent_wavevectors": 6, "frequency_cm-1": 45, "speed_km_per_s": 3.4, "lifetime_ps": 6.6, "percent_of_heat": 5.3}, {"branch": 2, "at": "q = (1/3, 0, 1/5)", "equivalent_wavevectors": 6, "frequency_cm-1": 48, "speed_km_per_s": 3.3, "lifetime_ps": 5.9, "percent_of_heat": 4.4}, {"branch": 3, "at": "q = (1/3, 0, 1/5)", "equivalent_wavevectors": 6, "frequency_cm-1": 78, "speed_km_per_s": 5.0, "lifetime_ps": 2.1, "percent_of_heat": 3.6}], "heat_capacity_weighted_anharmonic_linewidth_percent_of_frequency": 4.2, "cubic_forces_at_classical_thermal_displacements_percent_of_harmonic": 18, "four_phonon_percent_of_heat_carrying_phonons_scattering": 11, "tunnelling_percent_of_conductivity": 33}, "structure": {"cell": {"a": 12.04, "c": 9.002}, "sites": [["Sr", "18f", 0.0401, 0.4727, 0.305], ["Sc", "3a", 0, 0, 0], ["Al", "3b", 0, 0, 0.5], ["B", "18f", 0.056, 0.1864, 0.2388], ["O", "18f", 0.0108, 0.2643, 0.1914], ["O", "18f", 0.0279, 0.8754, 0.1428], ["O", "18f", 0.0439, 0.1501, 0.3862]], "relaxed_in": "r²SCAN", "starting_structure": "a calculated one from the Materials Cloud three-dimensional crystals database, as copied in the data set Massive Atomic Diversity"}, "ground_state": {"method": "r²SCAN", "program": "dft", "energy_above_hull_meV_per_atom": 0, "magnetic_order": "none"}, "notes_on_the_results": {"notes": ["The conductivity would be 9% higher without four-phonon scattering, and unchanged in the relaxation-time approximation.", "Our own correction for the longest sound waves, which phono3py's mesh samples poorly, gives 15% of the conductivity.", "Tunnelling isn't calculated again for the mean values without four-phonon scattering, with one isotope of each element and in grains, but is held at 0.56 W/(m K).", "By the fitted force constants, the lowest optical mode at Γ is 105 cm⁻¹, moving the atoms mostly perpendicular to c, with 94% of its kinetic energy on Sr; and the lowest mode of the waves that double the cell, at q = (1/2, 0, 1/2), is 70 cm⁻¹, with 73% of its kinetic energy on Sr and 20% on O (11% on O3).", "At 600 K its phonons are strongly damped. Heat then also shifts their frequencies, which is left out, and can change the value by a third or more.", "A separate calculation of its harmonic spectrum, by frozen waves, found no imaginary mode at its own wavevectors."]}, "run_times": {"this_property": ["Drawing of randomly displaced supercells: 3 s on 4 vCPUs (Intel Xeon).", "r²SCAN single point, 50 runs: from 12 s (128 atoms, 2 k-points) to 57 s (160 atoms, 2×2×2 k-mesh) on 16 vCPUs (AMD EPYC), summing to 17 min.", "r²SCAN single point, 2 runs (96 atoms, 2 k-points): 26 to 28 s each on 4 vCPUs (AMD EPYC).", "r²SCAN DFPT permittivity and Born charges with their ground state (32 atoms, 3×3×3 k-mesh, further k-points of its own for the field's response): 11 s on 16 vCPUs (AMD EPYC).", "phono3py and FourPhonon, phonon Boltzmann transport with three-phonon scattering and randomly sampled four-phonon processes, after a fit of force constants to given forces (32 atoms, 135 three-phonon q-points): 5.0 min on 16 vCPUs (Intel Xeon).", "Together these used 5.9 vCPU-hours."]}}